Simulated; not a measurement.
{"material": "amorphous SiO₂/largely crystalline HfO₂ with an oxide layer of 75% Ca and 25% Li", "family": "dipole layers between amorphous silica and largely crystalline hafnia", "design": {"dopant": "Ca", "codopant": "Li", "share": 25}, "added_cations_1e14_per_cm2": {"Ca": 5.44, "Li": 1.81}, "method": "Learned potentials made this structure. NEP89 quenched the two films, and PET-MAD relaxed them, and then, with every mass set to 25 u, melted the middle of the stack at 5000 K, held it at 3200 K for 4.5 ps, cooled it to 1400 K in 9 ps and then to 100 K, and relaxed it. r²SCAN at 500 eV (PAW, Γ point, dipole correction) then relaxed it for up to 12 steps, towards 0.12 eV/Å. Atoms tagged 0 stayed where the potentials put them, and those tagged 2 moved as one body. The undoped stacks' and crystalline oxides' values were calculated beforehand in the DFT code, with the same PAW files. A threshold shift is the vacuum step of a blank, which is the same stack with a layer of HfO₂, less this stack's.", "check_against_measurements": "This method missed its check: for six elements, differences between mean shifts were 0.32 V off, where 0.25 was allowed and predicting no change gives 0.44. That supports a large change's direction, and not its size. The other quantities are unchecked. No measured shift was compared for Ca. No measured shift was compared for Li.", "limits": "There is no silicon channel, gate metal or fixed charge, and the layer was put at the interface by hand. The potentials have no explicit long-range electrostatics. PET-MAD's energies favour large dipoles more than r²SCAN's do, so it probably exaggerates differences between layers. The slab's free faces can set its gap. The melt's height is fixed by an assumed volume for each oxide, which the added thickness mostly repeats.", "note": "This is one small glass. Its step scatters from glass to glass by 0.6 to 1.2 V, depending on the layer, so only the mean of many is a prediction. A state's shares are as the DFT code divides it among the atoms, and another division would give other shares.", "zero_of_the_shifts": "The blank only adds HfO₂ to HfO₂, which should shift nothing, yet its vacuum step lies 0.26 ± 0.05 V from that of the stack with no layer, for an unknown cause. So the zero of these shifts is unsure by about that much, and those from the blank were mostly more negative than the measured ones.", "threshold_shift_of_all_cells_V": {"mean": -0.834, "standard_error": 0.082, "cells": 124, "mean_from_the_stack_with_no_layer": -0.563}, "r2SCAN": {"vacuum_step_hafnia_less_silica_eV": 0.211, "slab_gap_eV": 3.637, "highest_filled_state_shares": {"Si": 0.0, "O": 0.95, "Hf": 0.05, "Ca": 0.0, "Li": 0.0}, "lowest_empty_state_shares": {"Si": 0.19, "O": 0.68, "Hf": 0.04, "Ca": 0.08, "Li": 0.01}, "threshold_shift_V": -1.173, "largest_force_left_eV_per_angstrom": 0.27, "dopants": {"Ca": {"effective_coordination_number": 4.31, "oxygen_bond_angstrom": 2.306, "share_of_its_oxygens_on_Si": 0.62, "share_of_its_oxygens_on_Hf": 0.52}, "Li": {"effective_coordination_number": 3.61, "oxygen_bond_angstrom": 1.962, "share_of_its_oxygens_on_Si": 0.5, "share_of_its_oxygens_on_Hf": 0.75}}, "Si_O_Si_bridges": 41, "oxygens_on_one_Si": 13, "O_O_bonds": 0}, "structure_from_the_learned_potentials": {"cell_angstrom": [10.5, 10.5, 28.0], "elements": "Si O Si O O Si Si O Si O O O O Si O Si O O O O Si O Si O O Si Si Si O O O O Si O O Si O O O Si O O O Si O Si O O O O O O O Si Si O O O O O O O Si Si Si O Si O O Si O O Hf Hf Hf Hf Hf O O O Hf Hf O Hf Hf O O O O O O Hf O O O O O O Hf Hf O Hf O O O O O O Hf O O O Hf O Hf O Hf Hf O O O O O Hf O Hf O O O O O Hf Hf O Hf Hf O O O O O O O O Ca Ca Li Ca O O O Ca O O Ca Li O O Ca", "tags": "111100101001000000000101111000010101001010100010101100110001111111110011222122222111221121121212111112121112121222121121221212121221122121112122111111111111111", "positions_angstrom": [[7.318, 4.843, 8.857], [6.445, 3.715, 12.562], [0.499, 2.462, 11.808], [2.364, 7.542, 14.297], [0.617, 8.298, 5.558], [5.634, 7.336, 8.239], [5.924, 4.684, 11.445], [6.863, 6.361, 8.688], [8.264, 9.93, 14.156], [8.092, 10.269, 7.634], [0.619, 5.64, 5.694], [5.173, 7.984, 9.672], [3.835, 1.949, 5.068], [0.667, 4.243, 6.524], [4.625, 6.351, 7.413], [8.202, 0.136, 6.04], [4.425, 3.103, 7.309], [7.179, 9.641, 5.228], [0.771, 4.534, 8.122], [8.822, 2.155, 8.268], [4.677, 1.736, 8.148], [6.316, 4.152, 9.936], [8.435, 2.931, 6.902], [9.603, 8.972, 10.532], [6.197, 6.289, 11.517], [3.067, 5.65, 11.335], [5.229, 9.754, 13.504], [1.352, 7.004, 6.154], [7.817, 1.752, 5.917], [5.42, 7.312, 5.066], [9.778, 3.491, 6.202], [2.057, 2.081, 11.896], [3.579, 0.453, 5.711], [6.668, 10.293, 14.009], [2.006, 3.444, 6.091], [5.22, 7.562, 11.247], [9.753, 10.49, 5.559], [1.272, 7.04, 7.787], [3.709, 7.102, 11.62], [5.799, 8.831, 5.633], [5.623, 8.65, 12.344], [2.869, 7.014, 5.605], [0.201, 3.786, 10.839], [7.788, 0.97, 8.683], [6.238, 1.427, 8.472], [0.658, 9.84, 6.056], [8.808, 4.863, 9.463], [2.009, 0.063, 5.501], [0.212, 6.474, 10.101], [0.725, 9.852, 7.665], [8.837, 10.221, 12.646], [10.48, 1.003, 11.02], [3.978, 0.544, 7.289], [3.627, 3.347, 5.914], [1.29, 6.703, 13.429], [1.737, 8.967, 10.417], [5.976, 8.555, 7.226], [4.214, 4.76, 5.315], [7.401, 4.099, 7.425], [1.905, 5.534, 12.451], [0.54, 7.786, 12.38], [3.852, 1.685, 9.526], [9.709, 5.068, 10.768], [1.273, 5.873, 8.878], [9.205, 10.46, 11.121], [4.237, 4.539, 11.479], [0.454, 8.121, 10.786], [0.059, 6.238, 14.315], [4.566, 9.791, 5.15], [4.319, 6.324, 5.81], [7.99, 0.53, 10.223], [2.563, 5.582, 9.788], [6.798, 4.374, 21.402], [9.386, 2.621, 22.5], [4.135, 9.623, 22.493], [2.52, 4.785, 17.241], [9.388, 9.62, 22.498], [8.239, 0.874, 22.926], [5.389, 6.122, 20.917], [2.668, 6.123, 21.113], [1.552, 4.374, 21.404], [5.207, 6.134, 18.704], [4.479, 9.19, 14.871], [0.271, 2.696, 18.751], [9.385, 6.119, 22.5], [5.429, 4.376, 22.877], [0.149, 8.75, 16.63], [1.321, 4.483, 19.27], [0.179, 7.876, 22.866], [5.015, 8.851, 17.96], [8.759, 9.343, 18.538], [1.552, 7.874, 21.397], [9.337, 4.127, 18.527], [8.238, 4.374, 22.928], [10.214, 2.685, 13.172], [0.178, 4.369, 22.874], [8.635, 8.399, 14.563], [1.272, 0.855, 19.278], [1.763, 9.084, 15.564], [8.079, 1.435, 16.777], [4.361, 1.419, 17.732], [6.801, 7.869, 21.398], [3.545, 6.545, 17.621], [2.665, 2.626, 21.117], [6.721, 0.986, 19.306], [3.234, 4.776, 15.493], [8.213, 5.632, 15.397], [0.14, 2.616, 20.918], [5.441, 2.732, 18.781], [7.919, 6.12, 21.106], [6.105, 5.833, 16.984], [5.386, 2.632, 20.917], [6.802, 0.874, 21.399], [2.665, 9.624, 21.105], [0.141, 9.644, 18.648], [5.428, 0.875, 22.865], [6.803, 9.512, 18.765], [4.658, 10.223, 16.73], [8.239, 7.866, 22.926], [0.732, 5.955, 16.98], [7.914, 2.625, 21.112], [2.988, 7.877, 22.924], [8.882, 0.541, 15.139], [4.136, 2.625, 22.503], [0.888, 7.853, 19.225], [1.549, 0.873, 21.399], [8.798, 6.537, 17.757], [2.988, 0.872, 22.924], [6.71, 10.42, 16.84], [0.137, 9.625, 20.913], [5.429, 7.874, 22.869], [9.554, 7.002, 15.932], [7.792, 4.672, 17.185], [2.988, 4.377, 22.934], [4.137, 6.124, 22.502], [10.425, 6.011, 18.824], [5.388, 9.619, 20.91], [6.64, 7.61, 19.372], [6.685, 2.876, 17.198], [6.604, 4.494, 19.231], [0.144, 6.119, 20.92], [1.493, 2.847, 17.17], [0.179, 0.869, 22.872], [7.911, 9.621, 21.116], [4.298, 2.213, 11.654], [2.091, 10.314, 12.403], [2.535, 1.289, 17.858], [8.434, 4.034, 13.787], [4.261, 0.318, 12.807], [9.742, 1.195, 17.8], [9.011, 5.559, 12.068], [4.467, 6.553, 15.527], [2.613, 10.078, 16.966], [1.282, 0.006, 14.406], [0.34, 1.991, 15.246], [9.08, 7.13, 13.1], [8.807, 3.124, 15.909], [4.092, 4.209, 18.54], [1.961, 0.298, 9.053]]}, "structure_after_r2SCAN": {"cell_angstrom": [10.5, 10.5, 28.0], "elements": "Si O Si O O Si Si O Si O O O O Si O Si O O O O Si O Si O O Si Si Si O O O O Si O O Si O O O Si O O O Si O Si O O O O O O O Si Si O O O O O O O Si Si Si O Si O O Si O O Hf Hf Hf Hf Hf O O O Hf Hf O Hf Hf O O O O O O Hf O O O O O O Hf Hf O Hf O O O O O O Hf O O O Hf O Hf O Hf Hf O O O O O Hf O Hf O O O O O Hf Hf O Hf Hf O O O O O O O O Ca Ca Li Ca O O O Ca O O Ca Li O O Ca", "tags": "111100101001000000000101111000010101001010100010101100110001111111110011222122222111221121121212111112121112121222121121221212121221122121112122111111111111111", "positions_angstrom": [[7.289, 4.832, 8.846], [6.274, 3.555, 12.43], [0.425, 2.226, 11.721], [1.901, 7.404, 14.464], [0.617, 8.298, 5.558], [5.634, 7.336, 8.239], [5.838, 4.625, 11.371], [6.863, 6.361, 8.688], [8.293, 9.592, 14.077], [8.092, 10.269, 7.634], [0.619, 5.64, 5.694], [5.112, 7.921, 9.659], [3.835, 1.949, 5.068], [0.667, 4.243, 6.524], [4.625, 6.351, 7.413], [8.202, 0.136, 6.04], [4.425, 3.103, 7.309], [7.179, 9.641, 5.228], [0.771, 4.534, 8.122], [8.822, 2.155, 8.268], [4.677, 1.736, 8.148], [6.234, 4.136, 9.858], [8.435, 2.931, 6.902], [9.51, 8.817, 10.454], [6.201, 6.206, 11.483], [3.028, 5.73, 11.375], [5.358, 9.753, 13.271], [1.352, 7.004, 6.154], [7.817, 1.752, 5.917], [5.42, 7.312, 5.066], [9.778, 3.491, 6.202], [1.966, 1.777, 11.85], [3.579, 0.453, 5.711], [6.742, 10.173, 14.023], [2.006, 3.444, 6.091], [5.269, 7.51, 11.23], [9.753, 10.49, 5.559], [1.272, 7.04, 7.787], [3.76, 7.133, 11.734], [5.799, 8.831, 5.633], [5.863, 8.647, 12.169], [2.869, 7.014, 5.605], [0.231, 3.606, 10.772], [7.788, 0.97, 8.683], [6.238, 1.427, 8.472], [0.658, 9.84, 6.056], [8.782, 4.756, 9.428], [2.009, 0.063, 5.501], [0.144, 6.348, 10.11], [0.725, 9.852, 7.665], [8.843, 10.034, 12.597], [10.366, 0.871, 10.852], [3.978, 0.544, 7.289], [3.627, 3.347, 5.914], [0.994, 6.452, 13.5], [1.636, 8.804, 10.64], [5.976, 8.555, 7.226], [4.214, 4.76, 5.315], [7.401, 4.099, 7.425], [1.869, 5.502, 12.478], [0.214, 7.504, 12.445], [3.794, 1.687, 9.486], [9.696, 4.856, 10.732], [1.25, 5.882, 8.886], [9.14, 10.304, 11.055], [4.159, 4.576, 11.437], [0.314, 7.966, 10.887], [-0.2, 5.822, 14.343], [4.566, 9.791, 5.15], [4.319, 6.324, 5.81], [7.919, 0.43, 10.2], [2.544, 5.706, 9.821], [5.958, 3.608, 21.499], [8.545, 1.855, 22.597], [3.295, 8.857, 22.59], [1.898, 4.085, 17.403], [8.548, 8.855, 22.595], [7.398, 0.108, 23.023], [4.549, 5.356, 21.014], [1.827, 5.357, 21.21], [0.711, 3.608, 21.501], [4.584, 5.246, 18.878], [4.289, 9.192, 14.377], [-0.435, 1.956, 18.835], [8.544, 5.354, 22.597], [4.589, 3.611, 22.974], [-0.455, 8.225, 16.807], [0.578, 3.751, 19.366], [-0.661, 7.11, 22.963], [4.595, 8.091, 17.313], [7.972, 8.54, 18.625], [0.712, 7.108, 21.494], [8.665, 3.444, 18.459], [7.397, 3.608, 23.025], [10.053, 2.476, 13.026], [-0.662, 3.603, 22.971], [8.557, 8.034, 14.413], [0.538, 0.085, 19.305], [0.905, 8.887, 15.475], [7.609, 0.874, 16.584], [3.799, 0.822, 17.506], [5.96, 7.103, 21.495], [2.886, 5.79, 17.989], [1.824, 1.86, 21.214], [5.805, 0.135, 19.404], [2.535, 4.345, 15.643], [7.78, 5.189, 15.321], [-0.7, 1.85, 21.015], [4.886, 1.935, 18.795], [7.079, 5.354, 21.203], [5.471, 5.072, 17.062], [4.546, 1.866, 21.014], [5.962, 0.108, 21.496], [1.824, 8.859, 21.202], [-0.664, 8.901, 18.825], [4.588, 0.109, 22.962], [6.046, 8.76, 18.667], [4.213, 9.737, 16.385], [7.398, 7.101, 23.023], [0.092, 5.284, 17.076], [7.074, 1.86, 21.209], [2.148, 7.112, 23.02], [8.978, -0.008, 15.226], [3.295, 1.859, 22.6], [0.112, 7.112, 19.335], [0.709, 0.108, 21.496], [8.18, 5.898, 17.74], [2.148, 0.106, 23.021], [6.225, 9.941, 16.779], [-0.703, 8.859, 21.01], [4.589, 7.108, 22.966], [9.176, 6.41, 16.031], [7.232, 4.078, 17.025], [2.148, 3.611, 23.031], [3.297, 5.358, 22.599], [9.698, 5.267, 18.924], [4.547, 8.854, 21.007], [5.722, 6.932, 19.418], [6.24, 2.222, 17.267], [5.888, 3.683, 19.389], [-0.696, 5.353, 21.016], [0.826, 2.137, 17.268], [-0.662, 0.103, 22.969], [7.071, 8.855, 21.213], [4.167, 2.255, 11.578], [2.389, 10.047, 12.611], [1.972, 0.548, 17.888], [8.196, 3.724, 13.652], [4.522, 0.355, 12.481], [8.84, 0.553, 18.044], [8.935, 5.252, 12.025], [3.767, 6.21, 15.967], [2.208, 9.373, 16.728], [1.073, -0.081, 14.306], [0.038, 1.798, 15.112], [8.862, 6.762, 13.079], [8.245, 2.617, 15.705], [3.438, 3.351, 18.582], [1.864, 0.217, 9.231]]}, "run_times": ["melt and quench of 2 cells with the learned potential PET-MAD, 64 runs (159 atoms): 1,928 to 5,851 s each on 4 vCPUs (AMD EPYC, Intel Xeon).", "r²SCAN relaxation, 124 runs (159 atoms): 124 to 1,254 s each on 16 vCPUs (AMD EPYC, Intel Xeon).", "HSE06 single point, 4 runs (159 atoms): 362 to 1,818 s each on 16 vCPUs (AMD EPYC, Intel Xeon)."]}